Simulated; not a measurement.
{"formula": "CuMgP2O7", "space_group": "C2", "property": "magnetic ground state among collinear orders", "method": {"name": "r²SCAN", "program": "dft", "known_error": "On insulators without a U in our tests, it told rightly whether a magnet has a net moment or is an antiferromagnet in 124 of 135, missed measured ordered moments by 0.4 μB on average, and gave an order to 9 of 22 that really have none. Its competing phases and elements may have used any of our builds. Put on one zero, their energies agreed within 0.13 meV per atom in nine of ten, but about one magnetic run in fifty ended in another state."}, "notes": ["The moments are spins alone, and a site's is that within a sphere whose radius is about 0.4 of its atom's shortest bond.", "A label such as O2 counts that element's sites, in the structure's order."], "caution": "Some of these results are doubtful; see the notes after them.", "values": {"magnetic_order": "antiferromagnetic", "kind_of_order_is_decided_in_this_method": true, "net_moment_μB_per_formula_unit": 0.0, "site_moments_μB": {"Cu": [0.72, -0.72], "O2": [0.04, -0.04], "O4": [0.04, -0.04]}, "list_of_orders": [{"order": "the ground state's order (spins opposed in all of the Cu–Cu pairs at 4.54 Å and none at 5.26 Å)", "energy_meV_per_magnetic_atom": -4.5}, {"order": "spins opposed in none of the Cu–Cu pairs at 4.54 Å and all at 5.26 Å", "energy_meV_per_magnetic_atom": -4.4}, {"order": "spins opposed in none of the Cu–Cu pairs at 4.54 Å and half at 5.26 Å", "energy_meV_per_magnetic_atom": -2.3}, {"order": "spins opposed in all of the Cu–Cu pairs at 4.54 Å and half at 5.26 Å", "energy_meV_per_magnetic_atom": -2.2}, {"order": "parallel spins", "energy_meV_per_magnetic_atom": 0}]}, "structure": {"cell": {"a": 6.599, "b": 8.191, "c": 4.541, "beta": 106.4}, "sites": [["Cu", "2a", 0, 0, 0], ["Mg", "2a", 0, 0.3759, 0], ["P", "4c", 0.2085, 0.6982, 0.408], ["O", "2b", 0, 0.7394, 0.5], ["O", "4c", 0.1199, 0.1884, 0.2835], ["O", "4c", 0.1928, 0.5407, 0.2369], ["O", "4c", 0.2302, 0.8468, 0.212]], "relaxed_in": "r²SCAN", "starting_structure": "a calculated one from the Open Quantum Materials Database"}, "ground_state": {"method": "r²SCAN", "program": "dft", "energy_above_hull_meV_per_atom": 22}, "notes_on_the_results": {"notes": ["By their coarse meshes of k-points, the list's energies can be several meV off.", "The crystal lies 22 meV per atom above another structure of this formula, one from the Materials Project in space group P-1.", "Spins are opposed in all of the Cu–Cu pairs at 4.54 Å and in none at 5.26 Å. The spins form alternating (001) layers, 4.4 Å apart.", "This is the lowest state found from seven collinear starts. The list's distances and energies, per Cu, are from rougher runs with fewer k-points, on the structure relaxed from parallel spins. With the full k-points, and relaxed only where that promised a gain, this state lies 4.5 meV per Cu below parallel spins. Relaxing this order promised next to no gain, so its structure is the one to which the parallel start relaxed. The list leaves out further states, from +0.1 up.", "Without a U, the gap in r²SCAN of a compound with moments on an open d shell can be several times too narrow."]}}